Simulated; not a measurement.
{"formula": "La6Ag2Al", "space_group": "Immm", "property": "relaxed structure and formation energy", "method": {"name": "r²SCAN", "program": "dft", "known_error": "On alloys and other crystals with few anions or none in our tests, it missed measured formation enthalpies by 0.05 eV per atom and volumes by 1.5% on average. Its competing phases and elements may have used any of our builds. Put on one zero, their energies agreed within 0.13 meV per atom in nine of ten, but about one magnetic run in fifty ended in another state."}, "notes": ["The hull is built from a list of measured and predicted phases of these elements, in the same method. Most of those were relaxed by a learned potential and then loosely by DFT, which in a few left the potential's cell as it was.", "In our tests the cohesive energies of 22 transition metals missed by 0.4 eV per atom on average, and a compound carries its elements' errors in proportion.", "The states at the Fermi level are averaged over about 0.1 eV.", "A label such as La1 counts that element's sites, in the structure's order.", "The formation energy is relative to double hcp La, fcc Ag and fcc Al.", "Our list of phases has no other structure of this formula, so none was compared."], "caution": "Some of these results are doubtful; see the notes after them.", "values": {"formation_energy_eV_per_atom": -0.181, "energy_above_hull_meV_per_atom": 54, "cohesive_energy_eV_per_atom": 3.84, "band_gap_eV": 0.0, "states_at_fermi_level_per_eV_per_atom": 1.22, "unenhanced_sommerfeld_coefficient_mJ_per_K2_per_mol_of_atoms": 2.88, "density_g_per_cm3": 6.29, "volume_Å3_per_atom": 31.58, "magnetic_order": "ferromagnetic", "kind_of_order_is_decided_in_this_method": false, "net_moment_μB_per_formula_unit": 0.32, "dimensions_of_bonding": 3, "is_polar": false, "nearest_neighbours_Å": {"Ag–Ag": 2.77, "La–Ag": 3.11, "La–Al": 3.31}, "neighbours": {"La1": "2 Ag at 3.13 and 3.45 Å, 2 Al at 3.31 and 3.35 Å and 6 La (2 at 3.58, 2 at 3.78 and 2 at 3.80 Å)", "La2": "3 Ag (1 at 3.11 and 2 at 3.30 Å), 1 Al at 3.33 Å and 7 La at 3.58 to 3.90 Å", "La3": "2 Al at 3.33 and 4.17 Å, 3 Ag (2 at 3.34 and 1 at 3.38 Å) and 9 La at 3.75 to 3.90 Å", "Ag1 and Ag2": "1 Ag at 2.77 to 2.91 Å and 8 La at 3.11 to 3.45 Å", "Al1": "12 La (4 at 3.33, 4 at 3.35 and 4 at 4.17 Å) [distorted icosahedron]", "Al2": "8 La (4 at 3.31 and 4 at 3.33 Å) [cube]"}, "shortest_distances_of_other_pairs_Å": {"Ag–Al": 3.83}, "lowest_mixture_of_other_formulas": [{"formula": "La3Al", "space_group": "P6_3/mmc", "share_of_atoms": 0.444, "formation_energy_eV_per_atom": -0.259, "structure_is_from": "the Materials Project"}, {"formula": "La2Ag", "space_group": "Pnma", "share_of_atoms": 0.333, "formation_energy_eV_per_atom": -0.181, "structure_is_by_analogy": true}, {"formula": "LaAg", "space_group": "Pnma", "share_of_atoms": 0.222, "formation_energy_eV_per_atom": -0.268, "structure_is_by_analogy": true}], "energy_above_that_mixture_meV_per_atom": 54}, "structure": {"cell": {"a": 10.293, "b": 10.576, "c": 10.444}, "sites": [["La", "8l", 0, 0.3041, 0.2475], ["La", "8m", 0.2287, 0, 0.1728], ["La", "8n", 0.2678, 0.3227, 0], ["Ag", "4g", 0, 0.1374, 0], ["Ag", "4i", 0, 0, 0.3673], ["Al", "2b", 0, 0.5, 0.5], ["Al", "2d", 0.5, 0, 0.5]], "relaxed_in": "r²SCAN", "before_relaxation": {"source": "a calculated one from the Alexandria database", "space_group": "Immm", "cell": {"a": 10.31, "b": 10.463, "c": 10.485}, "sites": [["La", "8l", 0, 0.3036, 0.2488], ["La", "8m", 0.2318, 0, 0.1746], ["La", "8n", 0.2669, 0.3194, 0], ["Ag", "4g", 0, 0.1381, 0], ["Ag", "4i", 0, 0, 0.367], ["Al", "2b", 0, 0.5, 0.5], ["Al", "2d", 0.5, 0, 0.5]]}}, "notes_on_the_results": {"notes": ["DFT reaches this structure both by itself and after a learned potential has taken the relaxation's first steps. No distortion of lower symmetry was looked for, except any that an order of spins or orbitals brings, so the crystal may be unstable against one.", "The magnetic order is undecided, since the lowest states are too close to rank with confidence. DFT often gives a metal weak moments that the real one lacks, so this one's may not be real."]}, "run_times": {"relaxation_and_ground_state": ["The learned potential PET-MAD, first guess at the structure, which DFT may not use (18 atoms): 18 s on 4 vCPUs (Intel Xeon).", "r²SCAN single point, 3 runs (18 atoms): from 34 s (72 k-points, light settings) to 2.3 min (3×3×3 k-mesh, spin-polarised) on 4 vCPUs (Intel Xeon), summing to 5.1 min.", "r²SCAN single point, 9 runs: from 33 s (18 atoms, 192 k-points) to 2.9 min (18 atoms, 72 k-points, spin-polarised, light settings) on 16 vCPUs (Intel Xeon), summing to 13 min.", "r²SCAN relaxation, 2 runs (18 atoms): 14 s (3×3×3 k-mesh, 4 steps) and 29 s (72 k-points, 6 steps) on 16 vCPUs (Intel Xeon).", "r²SCAN single point with band energies (18 atoms, 192 k-points, bands at 107 k-points, spin-polarised): 4.0 min on 16 vCPUs (Intel Xeon).", "Together these used 5.0 vCPU-hours."]}}